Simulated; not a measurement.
{"formula": "Na2Se", "space_group": "Fm-3m", "property": "point defect", "of": {"defect": "interstitial Na"}, "method": {"name": "DD-RSH-CAM supercell at one k-point, with the atoms held where r²SCAN+rVV10 left them after a search in PBEsol, and corrected for its size", "program": "VASP 6.6.1, with our DFT code for the band gap and the permittivities, and pydefect 0.10.1 for the correction"}, "notes": ["Charges from +1 to −1 were calculated, in a supercell of 48 atoms whose images lie 11.7 Å apart. There, at one mean-value k-point, away from Γ, VASP relaxed four defect structures with PBEsol, and then, with r²SCAN+rVV10, the best at each charge that the defect held. A relaxation stops, often at its first step in the second functional, once it is predicted to gain under 4 meV more in the first or 8 meV in the second, and that gain is counted. One that runs out of steps may have up to 50 meV left. The size correction (after Kumagai and Oba) uses a static permittivity of 6.3.", "Only the nearest neighbours are listed, so longer bonds may be left out.", "A shallow level's depth isn't the hybrid's own, since the model takes its mass and permittivity from the study in r²SCAN.", "The remaining notes are on the crystal's structure and ground state.", "The gap in r²SCAN+rVV10 is typically 20 to 30% too narrow, by our tests."], "caution": "Some of these results are doubtful; see the notes after them.", "values": {"host_band_gap_eV": 4.29, "stable_charges": [1, 0], "transition_levels": [{"charges": "+1/0", "above_valence_band_eV": 4.21, "below_conduction_band_eV": 0.09, "kind": "shallow donor"}]}, "structure": {"cell": {"a": 6.751}, "sites": [["Na", "8c", 0.25, 0.25, 0.25], ["Se", "4a", 0, 0, 0]], "relaxed_in": "r²SCAN+rVV10", "starting_structure": "a measured one from the Crystallography Open Database"}, "ground_state": {"method": "r²SCAN+rVV10", "program": "our DFT code", "energy_above_hull_meV_per_atom": 0, "magnetic_order": "none"}, "notes_on_the_results": {"notes": ["VASP then ran DD-RSH-CAM on two of the defect's structures and on the perfect cell, with the atoms held. Those are the states that were stable in r²SCAN or might become so, and the hybrid hasn't tested any other charge. The valence-band top is the perfect cell's highest level, moved by r²SCAN's step from its k-point to the true top, and the gap of 4.3 eV is DD-RSH-CAM's by our DFT code. DD-RSH-CAM's share of exact exchange falls from 100% at short range to 28% at long range, which is the inverse of the crystal's electronic permittivity, and is half way between at 0.5 Å.", "As the Fermi level rises through the gap, the defect's charge goes from +1 to 0. (+1/0) is shallow: no deeper state of its electron was found, and a hydrogen-like model with a calculated band mass of 0.26 free-electron masses binds it by roughly 0.089 eV. No negative state was found to be stable in the gap.", "Counting from the valence-band top, the study from r²SCAN+rVV10's energies, in HSE06's gap of 3.0 eV, has (+1/0) shallow, about 0.089 eV from the conduction-band bottom by a hydrogen-like model.", "At a charge of +1, it has 8 Na at 3.07 Å and 6 Se at 3.25 Å.", "In DD-RSH-CAM some of the charge is in a band at a charge of 0, so that state is left out.", "These further numbers aren't settled. A state at a charge of 0 isn't counted, since some of the charge is in a band. If it is counted, then by DD-RSH-CAM's own states, at +1 and 0, (+1/0) lies 0.15 eV below the conduction-band bottom. The energy of so spread an electron depends on the cell. At its one k-point, the perfect crystal's lowest empty level lies 0.63 eV above the conduction-band bottom, and the electron gains up to 0.47 eV by exchange with itself.", "The remaining notes are on the crystal's structure and ground state.", "Learned potentials relaxed some other structures of this formula and put them higher, and DFT didn't calculate them, so one may still be lower."], "on_the_method": {"known_error": "This sort of defect wasn't checked systematically, but donors' levels deeper than 0.1 eV were 0.4 eV from measured ones on average, and anion vacancies' 0.2 eV."}}, "run_times": {"this_property": ["Our DFT code, r²SCAN DFPT permittivity and Born charges with their ground state (3 atoms, 6×6×6 k-mesh, further k-points of its own for the field's response): 9 s on 4 vCPUs (AMD EPYC).", "Our DFT code, RPA@r²SCAN dielectric matrix at one q-point with its ground state (3 atoms, 2×2×2 k-mesh, 690 empty bands, 150 eV screening cutoff): 8 s on 4 vCPUs (Intel Xeon).", "Our DFT code, DD-RSH-CAM single point (3 atoms, 5×5×5 k-mesh): 13 s on 16 vCPUs (Intel Xeon).", "Our DFT code, DD-RSH-CAM's screened stand-in single point with band energies (3 atoms, 5×5×5 k-mesh, bands at 1 k-point): 9 s on 16 vCPUs (Intel Xeon).", "Our DFT code, r²SCAN single point, 2 runs (3 atoms): 4 s (5×5×5 k-mesh) and 5 s (8×8×8 k-mesh) on 4 vCPUs (AMD EPYC).", "Our DFT code, r²SCAN single point with band energies, 2 runs (3 atoms, 5×5×5 k-mesh): 5 s (bands at 9 k-points) and 6 s (bands at 47 k-points) on 4 vCPUs (AMD EPYC).", "Our DFT code, HSE06 single point with band energies (3 atoms, 5×5×5 k-mesh, bands at 1 k-point): 8 s on 16 vCPUs (AMD EPYC).", "Our DFT code, r²SCAN single point with band energies (3 atoms, 6×6×6 k-mesh, bands at 4 k-points): 6 s on 4 vCPUs (AMD EPYC).", "Our DFT code, r²SCAN DFPT Γ-point phonons, permittivity and Born charges with their ground state (3 atoms, 6×6×6 k-mesh, further k-points of its own for the field's response): 21 s on 4 vCPUs (AMD EPYC).", "pydefect, finite-size charge corrections, 5 runs: 2 s each on 4 vCPUs (AMD EPYC), summing to 10 s.", "Its runs, timed or not, include those on the perfect crystal, and the semilocal search for the defect's structures."]}}